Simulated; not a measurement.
{"formula": "MgHg2S3", "space_group": "Cmc2_1", "property": "point defect", "of": {"defect": "interstitial S"}, "method": {"name": "r²SCAN+rVV10 supercell at one k-point, searched from several starting structures in PBEsol, corrected for its size, and set against HSE06's band edges", "program": "VASP 6.6.1, with our DFT code for the band edges and the permittivity, and pydefect 0.10.1 for the correction"}, "notes": ["Charges from +4 to −2 were calculated, in a supercell of 48 atoms whose images lie 9.8 Å apart. There, at one mean-value k-point, away from Γ, VASP relaxed 23 defect structures with PBEsol, and then, with r²SCAN+rVV10, the best at each charge that the defect held. A relaxation stops, often at its first step in the second functional, once it is predicted to gain under 4 meV more in the first or 8 meV in the second, and that gain is counted. One that runs out of steps may have up to 50 meV left. The size correction (after Kumagai and Oba) uses a static permittivity of 12.3 to 14.3 by axis.", "The remaining notes are on the crystal's structure and ground state.", "Without spin–orbit coupling, a narrow gap in r²SCAN+rVV10 of a compound of Sb, Te, Hg or Tl can be too wide as well as too narrow."], "caution": "Some of these results are doubtful; see the notes after them.", "values": {"host_band_gap_eV": 1.75, "stable_charges": [4, 3, 2, 0], "further_charges_may_be_stable": true, "transition_levels": [{"charges": "+4/+3", "above_valence_band_eV": 0.05, "below_conduction_band_eV": 1.7}, {"charges": "+3/+2", "above_valence_band_eV": 0.1, "below_conduction_band_eV": 1.66}, {"charges": "+2/0", "above_valence_band_eV": 0.67, "below_conduction_band_eV": 1.08}], "formation_energy_with_fermi_level_at_valence_band_top_eV": {"+4": -0.41, "+3": -0.36, "+2": -0.26, "+1": 0.48, "0": 1.08, "-1": 3.62, "-2": 5.36}, "formation_energy_with_fermi_level_in_mid_gap_eV": 1.08, "growth_for_these_energies": {"favours_the_defect": "most", "chemical_potentials_from_elements_at_0_K_eV": {"S": -0.01}, "in_equilibrium_with": ["the phases into which the crystal would decompose, in its place", "solid MgS from the Materials Project", "solid MgS₂ (structure by analogy)"]}, "opposite_growth": {"chemical_potentials_from_elements_at_0_K_eV": {"S": -0.48}, "in_equilibrium_with": ["the phases into which the crystal would decompose, in its place", "elemental Hg", "solid HgS from the Materials Project"], "adds_to_formation_energy_eV": 0.47}, "unpaired_electrons": {"+4": 0, "+3": 1, "+2": 0, "0": 0}}, "structure": {"cell": {"a": 12.297, "b": 7.113, "c": 6.719}, "sites": [["Mg", "4a", 0, 0.1656, 0], ["Hg", "8b", 0.1652, 0.3282, 0.4989], ["S", "4a", 0, 0.1514, 0.3625], ["S", "8b", 0.1608, 0.3306, 0.8799]], "relaxed_in": "r²SCAN+rVV10", "starting_structure": "a calculated one from the Alexandria database"}, "ground_state": {"method": "r²SCAN+rVV10", "program": "our DFT code", "energy_above_hull_meV_per_atom": 53, "magnetic_order": "none"}, "notes_on_the_results": {"notes": ["Aligned by the mean electrostatic potential, HSE06's valence-band top lies 0.37 eV below r²SCAN+rVV10's, and its conduction-band bottom 0.25 eV above r²SCAN+rVV10's, whose gap is 1.13 eV with the supercell's settings. These values leave out spin–orbit coupling, which narrows the ground state's gap by 0.03 eV. Unless it is said below, a deep level stays put while those edges move, so its depth changes by that edge's shift.", "The level (+2/0) takes more than one electron at once, but there the charge +1 lies 0.07 eV higher, so near that a negative U isn't shown. No negative state was found to be stable in the gap (though the crossing (0/−2) lies only 0.39 eV inside the conduction band).", "At a charge of 0, it has 1 S at 2.09 Å, 1 Mg at 2.49 Å and 1 Hg at 2.54 Å, and one S atom has moved 1.0 Å away from it. At a charge of +2, it has 2 S at 2.09 Å, and one Hg atom has moved 1.2 Å away from it. At a charge of +3, with one unpaired electron and 60% of the atoms' spin on two S, it has 2 S at 2.02 Å. At a charge of +4, it has 3 S at 2.05 to 2.14 Å, and 2 Hg atoms have moved 1.1 Å away from it.", "At a charge of −2 it or the atoms near it can rearrange, but the best such structure that was found misses being stable by 0.77 eV where it comes nearest: it has 1 Hg at 2.34 Å and 2 Mg at 2.45 Å, and one S atom has moved 1.3 Å away from it.", "These energies put the crystal 53 meV per atom above its competing phases of other formulas, so it is taken as level with them, which narrows the chemical potentials' range or fixes them. From its element at 0 K, whatever else that would form, it costs 0.02 eV less.", "At a charge of +2 the defect can capture an electron from the conduction-band bottom, which frees 1.01 eV. Its luminescence isn't settled, since with the atoms held the charge of +1 didn't stay on the defect, so these numbers are only for information. The atoms then rearrange, by 37.5 amu^½ Å in mass-weighted distance, and give 1.41 eV to phonons, which is more than that, so it gives off no light. Of that relaxation, 0.08 eV is the correction for the cell's size, mostly for the ions' polarisation beyond it. The motion and its forces are only those within the cell. An atom moves by 1.5 Å or more, so that distance is too long if a like site lies nearer. By the forces that set off that motion, the phonons' mean energy is 6 meV, and so the Huang–Rhys factor is 220. The two states' parabolas cross 0.03 eV up, which is the classical barrier to capture without light. Any error in HSE06's gap passes into these energies. This capture is at the level (+2/+1), 0.74 eV above the valence-band top and 1.01 eV below the conduction-band bottom. That isn't among the levels above, since the state at a charge of +1 misses being stable by 0.07 eV where it comes nearest. In that state, with one unpaired electron and 79% of the atoms' spin on two S, it has 1 S at 1.99 Å, and one S atom has moved 1.0 Å away from it.", "At a charge of +4 at least one starting structure didn't settle, or rearranged the whole cell, and is left out. That near the valence-band top, and at so high a charge, (+4/+3) and (+3/+2) may not lie in the gap at all, given the error of the correction for the cell's size. The search stops at a charge of +4, though the defect has more electrons to lose. So a level may be missing, and the formation energy too high where the Fermi level is low.", "With the Fermi level less than 0.13 eV above the valence-band top its energy is below zero, so it would form until it had pushed the Fermi level back. No growth is in equilibrium with so unstable a crystal. Its own atoms' chemical potentials are on average 0.05 eV higher than those that are used, and one element's may be many times that, which would shift the formation energies, but not the levels.", "The size correction reaches 2.2 eV, so the energy at a charge of +4 is less sure. The level (+4/+3) lies inside r²SCAN's own valence band, and would leave the gap if it moved with that edge to HSE06's. The level (+3/+2) lies inside r²SCAN's own valence band, and would leave the gap if it moved with that edge to HSE06's. The charge +3 is stable by only 0.02 eV, which is within this method's error, so it may not be stable at all. Each charge's spin was chosen at a k-point that splits degenerate levels, and in PBEsol unless another came close there, so a higher one may be the true one. Only its likeliest places were calculated, so a lower one may have been missed. Only the nearest neighbours are listed, so longer bonds may be left out."], "on_the_method": {"known_error": "This sort of defect wasn't checked systematically, but donors' levels deeper than 0.1 eV were 0.4 eV from measured ones on average, and anion vacancies' 0.6 eV; formation energies were 0.5 eV off for Schottky and Frenkel pairs, nearly all in halides, and a like calculation of neutral oxygen vacancies was 0.8 eV off."}}, "run_times": {"this_property": ["Our DFT code, r²SCAN single point, 2 runs (12 atoms): 12 s (36 k-points) and 14 s (128 k-points) on 4 vCPUs (AMD EPYC).", "Our DFT code, r²SCAN single point with band energies, 2 runs (12 atoms, 36 k-points): 11 s (bands at 4 k-points) and 29 s (bands at 57 k-points) on 4 vCPUs (AMD EPYC).", "Our DFT code, HSE06 single point (12 atoms, 64 k-points): 79 s on 16 vCPUs (AMD EPYC).", "Our DFT code, r²SCAN single point with band energies (12 atoms, 64 k-points, bands at 4 k-points): 18 s on 4 vCPUs (AMD EPYC).", "Our DFT code, r²SCAN DFPT Γ-point phonons, permittivity and Born charges with their ground state (12 atoms, 96 k-points, 288-point k-mesh for the density and further k-points of its own for the field's response): 2.7 min on 16 vCPUs (AMD EPYC).", "pydefect, finite-size charge corrections, 26 runs: 2 to 3 s each on 4 vCPUs (AMD EPYC), summing to 58 s.", "Its runs, timed or not, include those on the perfect crystal, and any on an element, but not those behind its hull of competing phases."]}}